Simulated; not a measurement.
{"formula": "Ni7Ga", "space_group": "P-6m2", "property": "Bader charges", "method": {"name": "r²SCAN, with Bader's analysis of the density", "program": "our DFT code", "known_error": "In our tests on over 100 crystals, our DFT code's and VASP's mean charges of an element differed by 0.01 e in the median, and by about 0.3 e at most, in perchlorates, where our DFT code's match a calculation with all the electrons."}, "notes": ["Sites are numbered by element in the order of the structure's list, and are given only where an element's atoms differ by 0.05 e or more.", "A Bader charge is not an oxidation state: in a salt it's usually smaller, and in an alloy it also counts how the atoms share the space.", "Our own script averages the atoms' charges, and gives any maximum of the density on a bond between two like atoms of a non-metal or metalloid to those atoms.", "Electrons between the atoms, as in an electride, count as an atom's unless the density has a maximum there.", "The remaining notes are on the crystal's structure and ground state.", "r²SCAN can give a metal moments that are too large, or that the real one lacks, and can choose the wrong order."], "caution": "The crystal's structure or ground state is in some doubt; see the notes after the results.", "structure": {"cell": {"a": 4.962, "c": 4.059}, "sites": [["Ni", "1a", 0, 0, 0], ["Ni", "3j", 0.5036, 0.4964, 0], ["Ni", "3k", 0.8344, 0.1656, 0.5], ["Ga", "1d", "1/3", "2/3", 0.5]], "relaxed_in": "r²SCAN", "starting_structure": "a calculated one from the Alexandria database"}, "values": {"mean_charges_e": {"Ni": -0.06, "Ga": 0.42}, "charges_of_unlike_sites_e": {"Ni1": 0.0, "Ni2": -0.07, "Ni3": -0.08}, "mean_basin_volumes_Å3": {"Ni": 10.8, "Ga": 10.9}}, "ground_state": {"method": "r²SCAN", "program": "our DFT code", "energy_above_hull_meV_per_atom": 45, "magnetic_order": "ferromagnetic"}, "notes_on_the_results": {"notes": ["The remaining notes are on the crystal's structure and ground state.", "Another structure of this formula, one from Alexandria in space group Fm-3m, lies 29 meV per atom below the crystal."]}, "run_times": {"this_property": ["Our DFT code, r²SCAN single point with Bader charges (8 atoms, 1,200 k-points, spin-polarised): 2.1 min on 4 vCPUs (AMD EPYC)."]}}